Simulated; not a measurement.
{"formula": "CH4N2S", "space_group": "Pnma", "property": "effective masses", "method": {"name": "r²SCAN+rVV10 without spin–orbit coupling or phonons, as the bare bands' conductivity masses, averaged over each edge's carriers at 300 K", "program": "The DFT code and BoltzTraP2 26.3.1", "known_error": "We have no test on crystals of molecules, whose masses depend strongly on the functional, and whose real carriers often hop as small polarons."}, "notes": ["A carrier's mass is the harmonic mean over directions.", "The distance to the next band is the least at one k-point, among the states within 0.1 eV of the edge.", "Values are capped at 50 mₑ. A heavier mass is only rough, and the interpolation's noise can make it far too light.", "Coordinates of k are in the reciprocal axes of the conventional cell.", "The remaining notes are on the crystal's structure and ground state.", "In a crystal of molecules, the gap in r²SCAN+rVV10 was typically 35 to 45% narrower than by G₀W₀ in our tests."], "structure": {"cell": {"a": 7.338, "b": 8.417, "c": 5.365}, "sites": [["C", "4c", 0.0992, 0.25, 0.1677], ["H", "8d", 0.0922, 0.009, 0.2133], ["H", "8d", 0.1817, 0.1171, 0.4632], ["N", "8d", 0.1367, 0.1142, 0.2847], ["S", "4c", 0.5094, 0.25, 0.6267]], "relaxed_in": "r²SCAN+rVV10", "starting_structure": "a measured one from the Crystallography Open Database"}, "values": {"electron_mass_mₑ": 1.6, "electron_masses_by_direction_mₑ": {"along c": 0.99, "along b": 1.5, "along a": 4.1}, "electron_density_of_states_mass_mₑ": 2.8, "effective_density_of_conduction_states_at_300_K_per_cm3": 1.2e+20, "conduction_bottom_at": "near k = (0, 0, 0.38)", "distance_to_the_next_conduction_band_eV": 0.0, "hole_mass_mₑ": 1.3, "hole_masses_by_direction_mₑ": {"along c": 0.79, "along a": 0.93, "along b": "over 50"}, "hole_density_of_states_mass_mₑ": 4.0, "effective_density_of_valence_states_at_300_K_per_cm3": 2e+20, "valence_top_at": "zone-boundary point k = (0, 0.5, 0.5)", "distance_to_the_next_valence_band_eV": 0.0}, "ground_state": {"method": "r²SCAN+rVV10", "program": "dft", "energy_above_hull_meV_per_atom": 20, "magnetic_order": "none"}, "notes_on_the_results": {"notes": ["Holes, whose edge lies at the zone-boundary point k = (0, 0.5, 0.5): 0.79 mₑ along c, 0.93 along a and 51 along b, with a harmonic mean of 1.27. Their density-of-states mass, with all bands and valleys, is 3.99 mₑ. Two bands meet at the edge, to within 5 meV.", "The remaining notes are on the crystal's structure and ground state.", "Its volume ends 8% smaller than in the measured structure from which it began. The calculation leaves out thermal and zero-point expansion."]}, "run_times": {"this_property": ["r²SCAN+rVV10 single point with band energies, 6 runs (32 atoms, 45 k-points): from 7 s (bands at 40 k-points) to 16 s (bands at 320 k-points) on 16 vCPUs (AMD EPYC), summing to 70 s.", "r²SCAN+rVV10 single point with band energies (32 atoms, 45 k-points, bands at 2 k-points): 11 s on 4 vCPUs (AMD EPYC).", "BoltzTraP2, band interpolation and Boltzmann transport (32 atoms, 8 bands, 617 irreducible k-points): 22 s on 4 vCPUs (AMD EPYC).", "Together these used 21 vCPU-minutes."]}}